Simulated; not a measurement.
{"formula": "Ni2TaAl", "space_group": "Fm-3m", "property": "electron–phonon coupling and superconductivity", "method": {"name": "An attempt at harmonic phonons and their coupling to the electrons by linear response in PBEsol, with spin–orbit coupling, and then at the isotropic Eliashberg equations, with an assumed μ* of 0.13, the conventional value (arXiv:cond-mat/9604124), which we take at the phonons' root mean square energy", "program": "dft"}, "notes": ["In our test, V and two compounds of Ni got three to five times their measured transitions, and other crystals that are rich in V, Cr or Ni may too.", "The second relaxation has no spin–orbit coupling.", "It's in PBEsol since we don't run r²SCAN's linear response with spin–orbit coupling.", "The remaining notes are on the crystal's structure and ground state.", "A real form can lie above another if it is made at high pressure or temperature. DFT can also misrank two forms, as r²SCAN puts rutile above anatase, and hcp Co above bcc."], "caution": "Some of these results are doubtful; see the notes after them.", "values": {"electron_phonon_coupling_lambda": null, "superconducting_temperature_K": null}, "structure": {"cell": {"a": 5.935}, "sites": [["Ni", "8c", 0.25, 0.25, 0.25], ["Ta", "4a", 0, 0, 0], ["Al", "4b", 0.5, 0.5, 0.5]], "relaxed_in": "r²SCAN", "starting_structure": "a calculated one from the Materials Project"}, "ground_state": {"method": "r²SCAN", "program": "dft", "energy_above_hull_meV_per_atom": 13, "magnetic_order": "none"}, "notes_on_the_results": {"notes": ["No value is given. Its phonons are real at the calculated wavevectors but come out imaginary between them, as they do in a crystal that is nearly unstable, or on a mesh that is too coarse. One such is 1.6i meV, which may be a real instability or the interpolation's fault. There were 4 runs, in which the phonons' mesh, the k-points and the Fermi surface's mesh stood for supercells of the following widths. At 13, 38 and 100 Å, some phonons came out imaginary between the calculated wavevectors, and λ was 1.18. At 17, 33 and 117 Å, some phonons came out imaginary between the calculated wavevectors, and λ was 0.93. At 21, 42 and 117 Å, some phonons came out imaginary between the calculated wavevectors, and λ was 1.04. At 25, 50 and 117 Å, some phonons came out imaginary between the calculated wavevectors. No larger mesh was tried, by our limits on a calculation's memory and time. The last run that gave numbers is the one at 21, 42 and 117 Å.", "λ isn't converged: on half as many points along each axis of the mesh for the Fermi surface, it differs by 32%. The run's numbers follow all the same. They may be far off.", "The DFT code relaxed the crystal again in PBEsol, where its volume is 0.8% smaller. Linear response gave its harmonic phonons and their coupling to the electrons, with spin–orbit coupling, on a mesh that stands for a supercell 21 Å wide. The electrons' smearing of 0.4 eV, with which the phonons were calculated, can hide a weak charge-density wave. For the sums over the Fermi surface, the phonons and their coupling were interpolated onto a much denser mesh.", "Coupling: λ = 1.04, with 0.53 states per eV per atom at PBEsol's Fermi level. The phonons that couple have a logarithmic mean of 6.2 meV and a root mean square of 10.8 meV, so λ⟨ω²⟩ = 121 meV². That product goes inversely as the mass of the atoms that move, so it weighs light atoms most, and compares the strength of scattering only between crystals of like masses. The highest phonon is 39.6 meV.", "Phonons under 6.9 meV give half of λ. By wavevector, the 27% of the zone that couples most strongly gives half. The three lowest of the 12 branches give 81%. By the atoms that move, Ni gives 0.68, Ta gives 0.32 and Al gives 0.04.", "Transition: the isotropic Eliashberg equations give 4.6 K with an assumed repulsion of μ* = 0.13 at the phonons' root mean square energy, 5.6 K with 0.10 and 3.7 K with 0.16. McMillan's formula gives 4.6 K, and Allen and Dynes's 5.0 K.", "The anisotropic equations, which let the gap vary over the Fermi surface as it can in a clean crystal, and follow the density of states away from the Fermi level, give 4.5 K. At a quarter of that temperature, the middle 90% of the states at the Fermi level have gaps of 0.55 to 0.82 meV, a spread of 36% of their mean.", "The coupling makes the electrons 1 + λ = 2.04 times as heavy, and with that their heat capacity over the temperature is γ = 10.29 mJ/(mol K²) per formula unit. The bands alone give a plasma energy of E = 4.1 eV and a Fermi speed of v = 0.39 × 10⁶ m/s, in the mean over directions. Without defects, the London penetration depth is then ħc√(1 + λ)/E = 69 nm. Mitrović's fit gives a superconducting gap of Δ = 0.771 meV for the isotropic transition, and so a coherence length of ħv/(πΔ(1 + λ)) = 52.2 nm.", "With an eighth of the points on the mesh for the Fermi surface, λ comes out 32% higher, and the transition 0.1 K lower. That is usually mostly the coarser mesh's own error, and no error bar. The full mesh's density of states is within 3% of the converged one. These numbers are from the run at 21, 42 and 117 Å. The usual correction of the interpolated phonons, from a finer mesh of k-points, couldn't be had, so they are interpolated plainly, which can put λ a fifth or more off.", "The remaining notes are on the crystal's structure and ground state.", "The crystal lies 13 meV per atom above another structure of this formula, one from Alexandria in space group P6_3/mmc."], "on_the_method": {"known_error": "In our tests on 11 heavy superconductors it gave 0.4 to 3.4 times the measured transition temperatures, and typically 0.8 times. Those runs had passed the checks that this one failed."}}, "run_times": {"this_property": ["PBEsol single point (4 atoms, 6×6×6 k-mesh): 7 s on 4 vCPUs (AMD EPYC 7R43).", "PBEsol relaxation, 2 runs (4 atoms): 4 s (9×9×9 k-mesh, 5 steps) and 7 s (16×16×16 k-mesh, 4 steps) on 4 vCPUs.", "PBEsol+SOC DFPT electron–phonon coupling with its ground state, Boltzmann resistivity and Eliashberg equations, 3 runs (4 atoms): from 4.6 min (8×8×8 k-mesh, 4×4×4 q-mesh, 28×28×28 fine k- and q-mesh) to 17 min (9×9×9 k-mesh, 3×3×3 q-mesh, 24×24×24 fine k- and q-mesh) on 60 vCPUs (Intel Xeon), summing to 30 min.", "PBEsol+SOC DFPT electron–phonon coupling with its ground state, Boltzmann resistivity and Eliashberg equations, completed despite an imaginary phonon (4 atoms, 12×12×12 k-mesh, 6×6×6 q-mesh, 28×28×28 fine k- and q-mesh): 17 min on 60 vCPUs (Intel Xeon).", "Together these used 47 vCPU-hours."]}}